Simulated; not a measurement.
{"formula": "FePd9Sb2", "space_group": "P4/mmm", "property": "magnetocrystalline anisotropy and orbital moments", "method": {"name": "r²SCAN with spin–orbit coupling, in the projected form, by second variation, summed by tetrahedra", "program": "dft", "known_error": "On 20 ferromagnetic metals in our tests, given their measured structures and orders, it had the measured easy direction for 16 and the anisotropy constant within a factor of two for 10, but another order can reverse its sign. r²SCAN has no unique form for spins that can tilt. On 60 random magnets with small cells, in the DFT code but with smearing, older PAW data and coarser k-meshes, the spin–orbit part in its multicollinear form, which we trust less, differed from the projected form's by a median of 21%, and had the other sign for 6. In the projected form, second variation came within 10% of self-consistent runs for 56 of the 58 of those that had both."}, "notes": ["The anisotropy is for 0 K, and includes the dipolar energy. We haven't tested the orbital moments against measurements.", "An element's sites are numbered as they come in the structure.", "The remaining notes are on the crystal's structure and ground state.", "r²SCAN puts the magnetic metals Cr, Fe and Co too low in energy beside many of their compounds, so one that has been made can seem unstable, most of all where that element is among its competing phases.", "r²SCAN can give a metal moments that are too large, or that the real one lacks, and can choose the wrong order."], "caution": "Some of these results are doubtful; see the notes after them.", "structure": {"cell": {"a": 3.977, "c": 11.852}, "sites": [["Fe", "1a", 0, 0, 0], ["Pd", "1c", 0.5, 0.5, 0], ["Pd", "2e", 0, 0.5, 0.5], ["Pd", "2h", 0.5, 0.5, 0.3319], ["Pd", "4i", 0, 0.5, 0.1576], ["Sb", "2g", 0, 0, 0.324]], "relaxed_in": "r²SCAN", "starting_structure": "a calculated one from the Alexandria database"}, "values": {"anisotropy_constant_MJ_per_m3": -0.06, "anisotropy_energy_meV_per_magnetic_atom": -0.07, "easy_plane_at_right_angles_to": "c", "direction_is_clear_of_the_k_point_error": false, "spin_magnetisation_T": 0.28, "orbital_moments_μB": {"spins along c": {"Fe": 0.052, "Pd1": 0.027, "Pd3": 0.004, "Pd4": 0.018}, "spins along a": {"Fe": 0.069, "Pd1": 0.026, "Pd3": 0.004, "Pd4": 0.018}}}, "ground_state": {"method": "r²SCAN", "program": "dft", "energy_above_hull_meV_per_atom": 38, "magnetic_order": "ferromagnetic"}, "notes_on_the_results": {"notes": ["Spin–orbit coupling is added to the collinear state by second variation. In r²SCAN the spin moments within atomic spheres are Fe 3.63, Pd1 0.24, Pd3 0.03, Pd4 0.15 μB.", "The spins come out lying in the plane at right angles to c. Along c they cost 0.070 meV per magnetic atom more, so K = −0.060 MJ/m³, to within about 0.057 from the k-points and how they are summed. K is too near its error, so which direction is easier isn't settled.", "In meV per magnetic atom, the energy along a less that along c is made of −0.122 from spin–orbit coupling in second variation with smearing, +0.115 from removing the smearing and −0.064 from the dipolar fields between the atoms (without a sample's shape). Half the change in each element's spin–orbit energy is Fe −0.309, Pd +0.185, Sb −0.003. That splits what two elements cause together equally between them, and would add up to the first part if second order were exact. The shares leave out what removing the smearing adds, so they are at best a rough guide to which element causes the anisotropy.", "Orbital moments are means over a site's atoms, projected on orthogonalised (Löwdin) atomic orbitals, in second variation, and positive where parallel to the atom's spin.", "The anisotropy field 2|K|/M would be 0.54 T, but no field, magnetic hardness or energy product is given as a value, since K's sign isn't settled.", "The dipolar part is summed over the spin density of the run without spin–orbit coupling. It leaves out each atom's field on itself, taking an atom to be all the points that lie nearest to it.", "In its projected form, r²SCAN sees the spin density only along the direction that is being tested, so a tilt of the spins away from that direction has no exchange field.", "The finest k-mesh has 1,600 points. The directions' energies are summed on it by tetrahedra, which have no smearing but converge more slowly with the k-mesh. The density, the spin and orbital moments and the elements' shares have a Gaussian smearing of 0.1 eV. The PAW data and the cutoff, of 561 eV, are the defaults of the DFT code."]}, "run_times": {"this_property": ["r²SCAN single point (12 atoms, 200 k-points, spin-polarised): 33 s on 4 vCPUs (Intel Xeon).", "NumPy and SciPy, dipolar sum over the spin density: 8 s on 4 vCPUs (Intel Xeon).", "r²SCAN single point with force-theorem magnetic anisotropy, continued from the converged state (12 atoms, 200 k-points, 1,600-point k-mesh for the non-self-consistent bands, spin-polarised): 5.7 min on 4 vCPUs (Intel Xeon).", "Together these used 26 vCPU-minutes."]}}